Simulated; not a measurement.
{"formula": "Cs2PuBr6", "space_group": "Fm-3m", "property": "relaxed structure and formation energy", "method": {"name": "r²SCAN+U (U = 1 eV on Pu)", "program": "dft", "known_error": "On 18 oxides and halides of Np and Pu in our tests, each left out of the fit of its elements' energies, it missed measured formation enthalpies by 0.04 eV per atom on average, but, partly against estimated enthalpies, it put some halides 0.05 to 0.27 too low."}, "notes": ["A learned potential took the relaxation's first steps, and DFT finished it. No distortion of lower symmetry was looked for, except any that an order of spins or orbitals brings, so the crystal may be unstable against one.", "The values with spin–orbit coupling rest on a further run, with no atom moved and the spins started along c. All the others leave it out.", "The hull is built from a list of measured and predicted phases of these elements, in the same method. Most of those were relaxed by a learned potential and then loosely by DFT, which in a few left the potential's cell as it was.", "The energies of the metals with a U, and of O₂, F₂ and Cl₂, each have a shift that is fitted to measured formation enthalpies.", "The density takes Pu's mass number as 244.", "The formation energy is relative to bcc Cs, Pu's fitted energy and solid Br₂.", "The moments on plutonium are the spins alone, without the orbital moment, which opposes the spin and is usually as large or larger. The real moments on plutonium, and their order, may be quite different, or they may vanish.", "Plutonium has no stable isotope, so this crystal is radioactive.", "Its gap is called direct or indirect in the zone of the magnetic cell, which is twice as large as the crystal's primitive cell and folds its bands.", "The formation energy isn't corrected for spin–orbit coupling.", "In our tests on NpO₂ and PuO₂, the gap in r²SCAN+U was 0.9 to 1.4 eV too narrow (against the measured gaps in McCleskey et al., J. Appl. Phys. 113, 013515, 2013).", "r²SCAN+U can choose the wrong magnetic order, or give one to a crystal that really has none."], "caution": "Some of these results are doubtful; see the notes after them.", "structure": {"cell": {"a": 11.175}, "sites": [["Cs", "8c", 0.25, 0.25, 0.25], ["Pu", "4a", 0, 0, 0], ["Br", "24e", 0.2471, 0, 0]], "relaxed_in": "r²SCAN+U (U = 1 eV on Pu)", "before_relaxation": {"source": "a calculated one from the Alexandria database", "space_group": "Fm-3m", "cell": {"a": 11.372}, "sites": [["Cs", "8c", 0.25, 0.25, 0.25], ["Pu", "4a", 0, 0, 0], ["Br", "24e", 0.2431, 0, 0]]}}, "values": {"formation_energy_eV_per_atom": -1.897, "energy_above_hull_meV_per_atom": 0, "band_gap_eV": 1.3, "gap_is_direct": false, "least_direct_gap_eV": 1.37, "density_g_per_cm3": 4.71, "volume_Å3_per_atom": 38.77, "magnetic_order": "antiferromagnetic", "kind_of_order_is_decided_in_this_method": true, "net_moment_μB_per_formula_unit": 0.0, "band_gap_with_spin_orbit_eV": 1.24, "dimensions_of_bonding": 3, "is_polar": false, "nearest_neighbours_Å": {"Pu–Br": 2.76, "Cs–Br": 3.95}, "neighbours": {"Cs": "12 Br at 3.95 Å [CsBr₁₂ cuboctahedron]", "Pu": "6 Br at 2.76 Å [PuBr₆ octahedron]", "Br": "1 Pu at 2.76 Å and 4 Cs at 3.95 Å"}, "lowest_mixture_of_other_formulas": [{"formula": "Cs3PuBr6", "space_group": "P2_1/c", "share_of_atoms": 0.444, "formation_energy_eV_per_atom": -2.081, "structure_is_by_analogy": true}, {"formula": "CsPu2Br7", "space_group": "Pnma", "share_of_atoms": 0.333, "formation_energy_eV_per_atom": -2.049, "structure_is_by_analogy": true}, {"formula": "CsBr3", "space_group": "Pnma", "share_of_atoms": 0.222, "formation_energy_eV_per_atom": -1.103, "structure_is_from": "the Materials Project"}], "energy_above_that_mixture_meV_per_atom": -44}, "measured": ["Measured: formation enthalpy -1697.4 kJ/mol (single crystal, 298.15 K).", "Measured: formation enthalpy -1697.4 kJ/mol, or -1.9547 eV/atom (single crystal, 298.15 K)."], "notes_on_the_results": {"notes": ["Another structure of this formula, one built by analogy with a form of Cs₂PuCl₆, in space group P-3m1, lies 8 meV per atom above the crystal.", "The relaxed crystal is itself among the listed phases, one built by analogy with a form of Cs₂UBr₆.", "The spins lie 7.9 Å or more apart and hardly couple, so they would be paramagnetic at all but the lowest temperatures.", "An order of the f orbitals strains the crystal by up to 1.1% and shifts atoms by up to 0.02 Å, which is averaged out in the structure that is given.", "Occupations of the f shells' natural orbitals, out of 1 for each spin, with U = 1 eV on Pu: Pu, majority 0.99 × 4, 0.22 × 2, 0.11 and minority 0.11 × 2, 0.09, 0.03 × 3, 0.00. These 5f orbitals are found without spin–orbit coupling, which would mix them, so the real states are combinations of them.", "The electrons with a U may settle in several states, and this is the lowest that a search found in this cell. The orbitals with a U have less symmetry than the starting structure, and the atoms were free to follow. An order of f orbitals can distort a crystal far more here than it really does."]}, "run_times": {"relaxation_and_ground_state": ["The learned potential PET-OMat, first guess at the structure, which DFT may not use (9 atoms): 8 s on 4 vCPUs (AMD EPYC).", "r²SCAN+U single point, 11 runs (spin-polarised): from 18 s (9 atoms, 3×3×3 k-mesh) to 81 s (18 atoms, 16 k-points, light settings) on 4 vCPUs (Intel Xeon), summing to 6.3 min.", "r²SCAN+U search for the lowest filling of the orbitals, 3 runs (spin-polarised, light settings): from 18 s (18 atoms, 4 k-points) to 93 s (9 atoms, 2×2×2 k-mesh) on 4 vCPUs (Intel Xeon), summing to 3.4 min.", "r²SCAN+U relaxation, 3 runs (9 atoms, 3×3×3 k-mesh, spin-polarised): from 48 s (2 steps) to 3.2 min (9 steps) on 4 vCPUs (Intel Xeon), summing to 6.5 min.", "r²SCAN+U relaxation, 3 runs (spin-polarised, 2 steps): from 13 s (9 atoms, 128 k-points) to 31 s (18 atoms, 64 k-points) on 16 vCPUs, summing to 66 s.", "r²SCAN+U single point with band energies, 3 runs (18 atoms, spin-polarised): from 22 s (15 k-points, bands at 10 k-points) to 1.8 min (64 k-points, bands at 61 k-points) on 16 vCPUs (Intel Xeon), summing to 3.1 min.", "r²SCAN+U+SOC single point with band energies (18 atoms, 15 k-points, bands at 10 k-points): 4.7 min on 16 vCPUs (Intel Xeon).", "Together these used 3.4 vCPU-hours."]}}